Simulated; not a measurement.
{"formula": "Ni2S3", "space_group": "R-3", "property": "band gap", "method": {"name": "HSE06, without phonons or spin–orbit coupling", "program": "dft", "known_error": "In our tests on 44 magnetic insulators of 3d metals, HSE06 missed the measured gap, mostly an edge of absorption, by 0.7 eV on average, and was usually too wide."}, "notes": ["The least direct gap is taken within one spin.", "HSE06's band edges were sought on its k-mesh, at points where the ground state's bands lie at or near their edges, and where its own levels pointed to a narrower gap. So a place that symmetry doesn't fix is usually taken from those bands, and is only rough.", "HSE06 can open a false gap in a magnetic chalcogenide, pnictide or intermetallic compound of V, Cr, Fe, Co or Ni that is really a metal, or make a real gap far too wide: in one of our tests three times the measured one.", "Coordinates of k are in the reciprocal axes of the conventional cell.", "The remaining notes are on the crystal's structure and ground state.", "Without a U, r²SCAN can turn an insulating sulfide or selenide with moments into a metal, as r²SCAN did GaV₄S₈ in our tests, though most such metals had no gap in HSE06 either.", "r²SCAN can give a metal moments that are too large, or that the real one lacks, and can choose the wrong order."], "values": {"band_gap_eV": 0.25, "gap_type": "indirect", "valence_top_at": "Γ", "conduction_bottom_at": "near k = (0.27, −0.18, 1)", "least_direct_gap_eV": 0.46, "least_direct_gap_at": "zone-boundary point k = (0.5, 0, 0.5)"}, "structure": {"cell": {"a": 5.828, "c": 15.991}, "sites": [["Ni", "3a", 0, 0, 0], ["Ni", "3b", 0, 0, 0.5], ["Ni", "6c", 0, 0, 0.1741], ["S", "18f", 0.0007, 0.3191, 0.091]], "relaxed_in": "r²SCAN", "starting_structure": "a calculated one from the Alexandria database"}, "ground_state": {"method": "r²SCAN", "program": "dft", "energy_above_hull_meV_per_atom": 90, "band_gap_eV": 0.0, "magnetic_order": "ferrimagnetic"}, "notes_on_the_results": {"notes": ["Both edges belong to the majority spin."]}, "run_times": {"this_property": ["HSE06 single point with band energies, 3 runs (10 atoms, 100 k-points, spin-polarised): from 38 s to 68 s (both of those: bands at 11 k-points) on 16 vCPUs, summing to 2.4 min.", "PBEsol+U single point, 6 runs (10 atoms, 16 k-points, spin-polarised): 5 to 9 s each on 4 vCPUs (Intel Xeon), summing to 37 s.", "PBEsol+U search for the lowest filling of the orbitals (10 atoms, 16 k-points, spin-polarised, light settings): 33 s on 4 vCPUs (Intel Xeon).", "Together these used 43 vCPU-minutes."]}}